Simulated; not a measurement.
{"formula": "Sc6SbS4", "space_group": "Cmcm", "property": "barrier to an atom's migration", "of": {"atom": "S", "mechanism": "interstitial", "path": "the easiest"}, "method": {"name": "r²SCAN in a supercell, on paths from nudged elastic bands in the learned potential PET-MAD", "program": "The DFT code, with UPET 0.3.1 and ASE 3.30 for the paths", "known_error": ""}, "notes": ["The barrier is the least energy, above the lowest form of one isolated interstitial, at which the hops that were found join into an endless path. The energy to make the interstitial, its binding to other defects, and zero-point motion are left out.", "The supercell has 66 atoms and repeats every 8.3 Å, with the crystal's lattice held. The interstitial is neutral, since the crystal is a metal.", "The potential's own figures and the hops' lengths come from structures that the learned potential PET-MAD relaxed and DFT didn't. The potential was trained on r²SCAN.", "Within one search, any second potential only recalculates the energies, with no atom moved, and its figures aren't given here.", "The search follows a limited number of forms and hops, and can miss a lower path.", "Fixed settings of the search for hops, unless a run says otherwise: BFGS relaxes the defect's forms to 0.015 eV/Å or for 150 steps, whichever comes first. Each hop is first relaxed halfway along, in up to 5 of the roomiest ways past the atoms in between. Only hops that may bear on a barrier, and a few more, get a band, by one of those ways. Another way gets one only if its middle lies below that band's top, so a lower way can be missed. A band starts with 5 to 9 images between its ends, and has springs of 1 eV/Å² and the improved tangent. FIRE moves it to 0.3 eV/Å or for 25 steps, and then, with its top image climbing and looser limits for the others, to 0.04 eV/Å or for 80 steps. A band that passes a resting place is split there. A top image that hasn't settled is then moved on its own, by BFGS. A hop is given up if its ends relax to other places, if over 0.12 eV/Å is left on its top image, or if an atom jumps over 2.2 Å between images. In a larger cell BFGS relaxes each form and saddle to 0.01 eV/Å or for 110 steps, with a saddle kept from moving along its unstable mode, or along its band if none is found. It counts as lost there if its fastest atom's distance to one of its 4 nearest neighbours changes by over 0.3 Å. Any band still running 120 minutes into the search is stopped, and so is any relaxation at 180 minutes.", "Fixed settings of the denser bands in PET-MAD: up to 12 hops that still have no saddle, and may decide the easiest path or the barrier that was asked for, get such bands from two starts, and keep the lower. Those have 7 to 35 images between their ends, whatever number the run has set, and springs of 5 eV/Å². FIRE moves them whole for up to 250 steps, and only then do their top images climb, by BFGS. They are given up 220 minutes into the search, and in this potential the search's other two limits on time are 180 minutes longer than usual.", "Fixed settings of DFT's correction of a hop: it takes up to 10 quasi-Newton steps, which start from the potential's force constants and move no atom over 0.2 Å. They end once the next is predicted to change the energy by under 0.02 eV, or 0.06 after the last that is allowed, and that change is added. A saddle whose first forces reach 0.15 eV/Å (rms) is also tested by a step off it, if any step is left.", "The values leave out spin–orbit coupling."], "caution": "Some of these results are doubtful; see the notes after them.", "values": {"barrier_eV": 1.38, "path_crosses_the_crystal": "along a", "hops_calculated_in_DFT": [{"between": "two like interstitial sites", "length_Å": 3.77, "direction": "along a", "saddle_above_the_lowest_form_eV": 1.38}], "neighbours_of_the_moving_atom": {"at_the_limiting_saddle": "5 Sc at 2.36 to 2.75 Å and 1 Sb at 2.83 Å", "nearest_other_atom_there": "S at 2.91 Å", "nearest_Sc_there_had_they_not_moved": "1.92 to 3.08 Å"}, "by_the_learned_potential_alone": {"barrier_without_size_correction_eV": null, "energies_along_the_limiting_hop_without_size_correction_eV": [0.0, 0.43, 1.08, 1.35, 1.14, 0.95, 1.11, 1.34, 1.06, 0.37, 0.0], "limiting_hop_bows_by_Å": 1.5}}, "structure": {"cell": {"a": 3.77, "b": 12.114, "c": 18.675}, "sites": [["Sc", "4a", 0, 0, 0], ["Sc", "4c", 0, 0.1518, 0.25], ["Sc", "8f", 0, 0.2738, 0.5848], ["Sc", "8f", 0, 0.4595, 0.1596], ["Sb", "4c", 0, 0.8327, 0.25], ["S", "8f", 0, 0.0916, 0.1227], ["S", "8f", 0, 0.3615, 0.0409]], "relaxed_in": "r²SCAN", "starting_structure": "a calculated one from the Alexandria database"}, "ground_state": {"method": "r²SCAN", "program": "dft", "energy_above_hull_meV_per_atom": 20, "magnetic_order": "none"}, "notes_on_the_results": {"notes": ["As the potential relaxes it in this supercell, without DFT, the interstitial is at (0.50, 0.09, 0.25), with 4 Sc at 2.37 to 2.41 Å, 3 Sb at 3.08 to 3.51 Å and 4 S at 3.14 Å.", "The barrier isn't corrected for the strain between the defect and its periodic copies, which is often worth 0.1 eV. The potential's correction, from a cell of 264 atoms (16.6 Å), wasn't applied, since its energies shift there against each other by up to 0.35 eV, which is more than strain would explain, so the cell's size may matter more than usual. With the larger cell's energies, the potential's own barrier would go from 1.35 to 1.70 eV. No elastic band was run there, and its forms and saddles were only relaxed again, so one of them may have turned into another.", "In the potential, and before any correction for the cell's size, the limiting hop has a resting place on the way, 0.40 eV below the saddle.", "On the potential's interstitial and saddle, r²SCAN found forces of 0.13 eV/Å (rms). Relaxing them in r²SCAN moved atoms by up to 0.12 Å. That took 1 step for the interstitial and 1 step for the saddle.", "Of 3 candidate hops, the potential has a finished band for 2. With no correction for the cell's size, it has the limiting hop's top at 1.35 eV. The lowest hop that this calculation left to the potential is one in which 2 atoms move, but not in step, by 3.03 and 3.03 Å, with its top at 2.03 eV. Those with no finished band include one in which 2 atoms move, by 5.45 and 4.77 Å, whose roughly relaxed middle lies at 3.98 eV.", "No barrier is given for all three directions, since the search in the learned potential failed to reach the saddle of a hop that may decide the barrier, and a second search, in PET-OMat, gave no sound path either.", "The potential's own barrier has no value, since the top of a hop that may decide the barrier changes from 1.35 to 1.70 eV between supercells of 66 and 264 atoms. Taken as they stand, its energies give 1.35 eV in this supercell."]}, "run_times": {"this_property": ["The learned potential PET-MAD, relaxations and nudged elastic bands for an interstitial's hops, then single points of the smaller cell in PET-OMat (67 atoms, at least 2 paths, minima and saddles relaxed again with 265 atoms): 16 min on 16 vCPUs (AMD EPYC).", "The learned potential PET-MAD, finite-difference Hessian to precondition DFT's steps, 2 runs (67 atoms): 38 to 39 s each on 4 vCPUs (Intel Xeon).", "r²SCAN single point, 4 runs (67 atoms, 48 k-points): 64 to 83 s each on 16 vCPUs (AMD EPYC), summing to 5.0 min.", "Together these used 5.6 vCPU-hours."]}}